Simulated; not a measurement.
{"formula": "LaCr4Al8", "space_group": "I4/mmm", "property": "Raman spectrum", "method": {"name": "harmonic modes at Γ, from force constants by displacements in r²SCAN", "program": "The DFT code, with our own scripts for the modes and their symmetries", "known_error": "In our tests on 8 metals, half of 23 measured Raman lines were met within 2.1%, but three were 13 to 15% off."}, "notes": ["The lines' areas aren't calculated.", "Scattering by magnons is left out.", "The k-points can move a metal's low modes far: in our tests a denser mesh raised one by half in one metal, and made a large imaginary one real in another.", "The remaining notes are on the crystal's structure and ground state.", "r²SCAN puts the magnetic metals Cr, Fe and Co too low in energy beside many of their compounds, so one that has been made can seem unstable, most of all where that element is among its competing phases.", "r²SCAN can give a metal moments that are too large, or that the real one lacks, and can choose the wrong order."], "caution": "Some of these results are doubtful; see the notes after them.", "structure": {"cell": {"a": 9.152, "c": 5.23}, "sites": [["La", "2a", 0, 0, 0], ["Cr", "8f", 0.25, 0.25, 0.25], ["Al", "8i", 0.3519, 0, 0], ["Al", "8j", 0.2709, 0.5, 0]], "relaxed_in": "r²SCAN", "starting_structure": "a calculated one from the Materials Project"}, "values": {"lines_allowed_by_symmetry": 8, "strongest_line_cm-1": null, "strongest_line_percent_of_area": null, "strongest_line_efficiency_1e-9_per_cm_per_sr": null, "total_efficiency_1e-9_per_cm_per_sr": null, "lines": [{"frequency_cm-1": 176, "symmetry": "Eg", "kinetic_energy_and_motion": "Al 100%"}, {"frequency_cm-1": 190, "symmetry": "B1g", "kinetic_energy_and_motion": "Al 100%"}, {"frequency_cm-1": 224, "symmetry": "A1g", "kinetic_energy_and_motion": "Al 100%"}, {"frequency_cm-1": 248, "symmetry": "B2g", "kinetic_energy_and_motion": "Al 100%"}, {"frequency_cm-1": 287, "symmetry": "Eg", "kinetic_energy_and_motion": "Al 100%"}, {"frequency_cm-1": 313, "symmetry": "B1g", "kinetic_energy_and_motion": "Al 100%"}, {"frequency_cm-1": 316, "symmetry": "B2g", "kinetic_energy_and_motion": "Al 100%"}, {"frequency_cm-1": 321, "symmetry": "A1g", "kinetic_energy_and_motion": "Al 100%"}], "optical_modes_by_where_symmetry_allows_them": {"Raman": "2A1g + 2B1g + 2B2g + 2Eg", "infrared": "4A2u + 7Eu", "neither Raman nor infrared": "A1u + 2A2g + 2B1u + 3B2u"}}, "ground_state": {"method": "r²SCAN", "program": "dft", "energy_above_hull_meV_per_atom": 9, "magnetic_order": "antiferromagnetic"}, "notes_on_the_results": {"notes": ["In r²SCAN the crystal has no gap, so any laser would be in resonance.", "A separate calculation of its harmonic spectrum, by frozen waves, found no imaginary mode at its own wavevectors."]}, "run_times": {"this_property": ["r²SCAN finite-difference Γ-point phonons with their ground state (26 atoms, 192 k-points, spin-polarised): 20 min on 16 vCPUs (AMD EPYC)."]}}